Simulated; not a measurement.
{"material": "amorphous Si₅₀La₂₁B₁₉P₁₀ oxide", "nominal_atomic_percent": {"B": 6.67, "La": 7.37, "O": 64.91, "P": 3.51, "Si": 17.54}, "how_its_cells_were_made": "The learned potential PET-MAD-S 1.6 cooled 6 melts of about 102 atoms (starting temperature 4100 to 4500 K) at 110 to 120 K/ps, with its pressure corrected to DFT's, to 45% of their starting temperature, and then to 300 K in a few ps. VASP, in r²SCAN+rVV10 without spin, then relaxed each glass's atoms and volume at 0 K. Springs kept the hot anions from pairing. So fast a quench leaves more disorder than a real glass has, and the composition may really crystallise or unmix.", "cell": "Number 3 of 6. One cell's values scatter about the glass's.", "atoms_in_the_cell": {"B": 6, "La": 8, "O": 67, "P": 4, "Si": 18}, "structure": {"method": "A learned potential's quench, last relaxed in r²SCAN+rVV10 by our DFT code.", "cubic_cell_side_angstrom": 11.407, "positions_angstrom": {"B": [[2.25, 2.4, 10.95], [3.55, 0.37, 10.62], [8.23, 6.8, 5.57], [9.27, 0.91, 10.87], [1.28, 2.42, 4.7], [5.65, 7.09, 3.67]], "La": [[6.19, 10.87, 10.17], [7.23, 5.11, 7.86], [1.88, 5.39, 9.95], [4.13, 2.66, 8.07], [10.58, 10.46, 1.27], [10.11, 6.47, 1.54], [4.67, 9.69, 1.97], [5.39, 8.48, 6.36]], "O": [[6.43, 8.92, 0.09], [2.84, 8.36, 1.27], [10.72, 7.61, 4.44], [10.88, 5.18, 3.69], [3.38, 11.16, 6.62], [5.63, 3.9, 9.43], [8.69, 11.19, 11.22], [1.64, 9.83, 8.34], [7.72, 2.13, 1.95], [0.22, 10.38, 10.6], [5.53, 8.41, 3.83], [6.83, 2.5, 4.4], [1.49, 6.27, 0.73], [0.59, 2.78, 3.56], [7.79, 6.68, 0.62], [2.22, 4.62, 7.79], [4.18, 0.78, 9.47], [5.43, 6.34, 4.83], [6.15, 2.12, 11.31], [7.35, 7.04, 6.53], [10.31, 1.46, 0.33], [0.31, 8.34, 1.22], [4.67, 4.04, 3.93], [10.62, 0.46, 5.53], [10.58, 6.54, 10.59], [5.89, 6.48, 2.47], [1.21, 2.98, 0.29], [6.44, 6.85, 9.82], [3.15, 8.54, 6.55], [4.04, 10.71, 11.27], [1.14, 10.11, 5.74], [1.6, 8.11, 10.45], [9.37, 8.68, 2.42], [5.14, 1.97, 2.47], [8.15, 7.46, 4.36], [9.26, 5.86, 5.74], [9.19, 6.56, 8.48], [3.9, 10.74, 3.93], [8.0, 3.95, 10.42], [6.27, 11.34, 1.28], [10.89, 8.39, 8.93], [8.95, 1.61, 9.74], [4.38, 1.73, 5.09], [8.28, 5.13, 2.44], [8.99, 3.64, 8.0], [3.91, 6.58, 10.1], [6.21, 1.33, 7.62], [10.6, 3.79, 1.57], [9.41, 2.99, 3.88], [3.08, 5.47, 5.44], [6.14, 4.61, 0.69], [9.15, 9.73, 4.98], [0.51, 5.74, 6.04], [5.28, 4.22, 6.49], [8.75, 8.26, 10.28], [6.8, 10.28, 7.77], [5.84, 11.1, 5.67], [5.04, 6.56, 7.85], [8.16, 0.41, 6.35], [10.57, 3.62, 10.28], [1.62, 1.12, 4.87], [1.63, 3.32, 5.65], [2.51, 1.1, 11.2], [0.16, 10.83, 3.3], [4.96, 8.74, 9.06], [8.57, 0.55, 3.79], [2.86, 3.22, 10.07]], "P": [[4.96, 7.23, 9.22], [9.86, 7.37, 9.53], [1.61, 7.8, 0.63], [6.74, 0.12, 6.91]], "Si": [[0.56, 11.26, 4.77], [6.43, 3.67, 10.81], [1.84, 4.82, 6.25], [11.03, 2.91, 0.26], [9.37, 8.47, 4.0], [9.16, 11.33, 5.16], [6.31, 1.5, 1.42], [4.62, 4.99, 5.25], [10.7, 3.64, 3.2], [5.25, 2.55, 3.97], [2.31, 9.85, 6.83], [7.3, 7.75, 10.92], [9.15, 3.21, 9.5], [10.71, 6.1, 5.05], [7.0, 5.62, 1.66], [0.75, 9.3, 9.59], [8.13, 2.09, 3.51], [4.22, 0.11, 5.25]]}}, "density": {"method": "The volume that VASP's r²SCAN+rVV10 gave after the learned potential's quench.", "known_error": "It was 4% from the measured density (root mean square) in 45 oxide glasses and dense films.", "g_per_cm3": 3.22}, "thermal_conductivity": {"method": "Calculated by the harmonic theory of Allen and Feldman, in r²SCAN+rVV10 without spin, by our plane-wave PAW DFT code. That relaxed the cell's atoms again at its volume, to 0.003 eV/Å, and found its force constants by perturbation theory, at 500 eV and Γ. They were interpolated to 4×4×4 wavevectors, with the long-ranged forces of the Born charges. A mode's diffusivity sums its couplings to the others by the heat flux, and we gave that sum's delta function a Gaussian's standard deviation of 1.4 meV, which is four spacings of the lower half of the modes. The modes have Bose–Einstein statistics, and the structure is frozen at every temperature. Anharmonicity, the long free paths of sound waves, any electrons' heat and a film's interfaces are left out.", "known_error": "It usually reads low, and it failed its check on films. For about 55 bulk oxide glasses at room temperature, it gave a median 0.8 of the measured value, and 0.65 to 1.1 for eight in ten. About a quarter of those were measured as diffusivities, which we multiplied by our own heat capacities. For 19 oxide and nitride films the median was 0.8 too, but that range was 0.5 to 1.6, and it predicted the changes between one laboratory's films no better than assuming none. In–Zn and In–Ga–Zn oxides read 0.45 to 0.75, and no oxide of Hf or Zr could be checked. Other temperatures are nearly unchecked, and the cold values can be much lower still, as Si₃N₄'s was at 100 K.", "at_300_k_w_per_m_k": 0.574, "along_x_y_and_z_at_300_k_w_per_m_k": [0.619, 0.585, 0.519], "by_temperature_w_per_m_k": {"100 K": 0.327, "150 K": 0.424, "200 K": 0.49, "250 K": 0.538, "300 K": 0.574, "400 K": 0.626, "500 K": 0.66, "600 K": 0.682}}, "dielectric_response": {"method": "Perturbation theory in r²SCAN+rVV10 by our DFT code, on a shifted 2×2×2 mesh, with the ions' part from the harmonic modes at Γ. One soft mode can dominate that part in a cell.", "known_error": "These weren't themselves checked against measurements. In 356 oxide cells both constants were a median 2% above those of a method in VASP, whose static constant erred by about 25% against measured oxides. That one was 1.6 to 1.8 times too high for five of nine films with much La or Zr, and only 0.4 to 0.6 of the four highest measured constants, those of Nb₂O₅, SrTa₂O₆, LaLuO₃ and a bismuth borate.", "electronic_dielectric_constant": 2.58, "static_dielectric_constant": 7.04, "mean_born_charges_e": {"B": 2.21, "La": 3.92, "O": -1.75, "P": 3.46, "Si": 3.25}}, "run_times": ["r²SCAN+rVV10 relaxation, perturbation theory with a field and Allen–Feldman sums in our DFT code (103 atoms): 491 s on 16 vCPUs (AMD EPYC)."]}